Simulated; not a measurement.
{"formula": "MnCrI4", "space_group": "C2/m", "property": "orbital make-up of the electronic states", "method": {"name": "r²SCAN+U+rVV10 (U = 1.7 eV on Mn and 1 eV on Cr), with Löwdin's projections of the states", "program": "our DFT code", "known_error": "In our tests on eleven compounds of Cr to Ni, VASP's U, which acts on other orbitals than our DFT code's, gave the d states 1 to 9 points more of the valence edge, in one made the lowest empty state another band's, and moved the d states' centre up by up to 0.4 eV and the anion's p down by up to 0.6 in the five where those were compared, while another choice of orbitals often changes a share by 10 to 60% of itself."}, "notes": ["Our DFT code projects the states on free atoms' orbitals, made orthogonal by Löwdin's method, and our own script averages over energy, so counts and shares are approximate.", "A shell's centre is the mean energy of the middle 80% of its filled states, over all its element's atoms, and its marks are the means around their 10% and 90% points. Its count includes its share of the bonds, so a formally empty shell has one too.", "Energies are from the valence-band top, and states are counted down to −12 eV, or −17 for Cr 3d and I 5p. A shell may have gaps between its marks, so its centre is a mean and needn't be a level. Weight in a distant band can pull a mark far out, and the centre too.", "The U lowers the filled states of the shell that it acts on and raises the empty ones, so these figures depend on its size.", "The shares of the highest filled and the lowest empty state are means over any states that are degenerate with them. Those within 0.3 eV can differ, since a flatter band nearby can outweigh that state.", "The rest of the states lies in shells that aren't named, such as most elements' outer s, or in no orbital, as between the atoms. Most metals' empty p shells aren't projected on, so their neighbours' counts and shares take in part of that weight.", "These states are calculated without spin–orbit coupling, which would split I 5p.", "The remaining notes are on the crystal's structure and ground state.", "In our tests on five chlorides and bromides, the gap in r²SCAN with a U was up to 1.5 eV too narrow.", "r²SCAN+U+rVV10 can choose the wrong magnetic order, or give one to a crystal that really has none."], "caution": "The crystal's structure or ground state is in some doubt; see the notes after the results.", "values": {"filled_shells": {"Mn 3d": {"electrons_per_atom": 5.2, "centre_eV": -4.94, "lower_mark_eV": -5.4, "upper_mark_eV": -2.9}, "Cr 3d": {"electrons_per_atom": 4.7, "centre_eV": -2.38, "lower_mark_eV": -4.0, "upper_mark_eV": -0.9}, "I 5p": {"electrons_per_atom": 5.4, "centre_eV": -3.13, "lower_mark_eV": -4.9, "upper_mark_eV": -1.6}}, "shares_within_0.3_eV_of_the_valence_band_top_percent": {"I 5p": 49, "Cr 3d": 47, "Mn 3d": 1, "the rest": 3}, "shares_within_0.3_eV_of_the_conduction_band_bottom_percent": {"Cr 3d": 63, "I 5p": 32, "the rest": 5}, "shares_of_the_highest_filled_state_percent": {"I 5p": 58, "Cr 3d": 41, "the rest": 1}, "shares_of_the_lowest_empty_state_percent": {"Cr 3d": 71, "I 5p": 22, "the rest": 7}, "other_spins_edge_below_the_valence_band_top_eV": 1.09, "other_spins_edge_above_the_conduction_band_bottom_eV": 1.63, "top_and_bottom_have_opposite_spins": false}, "structure": {"cell": {"a": 15.481, "b": 4.199, "c": 7.016, "beta": 118.48}, "sites": [["Mn", "2a", 0, 0, 0], ["Cr", "2d", 0, 0.5, 0.5], ["I", "4i", 0.123, 0, 0.4563], ["I", "4i", 0.3803, 0, 0.0557]], "relaxed_in": "r²SCAN+U+rVV10 (U = 1.7 eV on Mn and 1 eV on Cr)", "starting_structure": "a calculated one from the Alexandria database"}, "ground_state": {"method": "r²SCAN+U+rVV10", "program": "our DFT code", "energy_above_hull_meV_per_atom": 16, "magnetic_order": "ferrimagnetic", "kind_of_order_is_decided_in_this_method": false}, "notes_on_the_results": {"notes": ["The remaining notes are on the crystal's structure and ground state.", "The magnetic order is undecided, since the lowest states are too close to rank with confidence.", "The gap depends on the order: in r²SCAN+U+rVV10 and on the same k-points, another state, with opposed spins and no net moment, has a gap that is 0.14 eV wider.", "The electrons with a U may settle in several states, and this is the lowest that a search found in this cell."]}, "run_times": {"this_property": ["Our DFT code, r²SCAN+U+rVV10 single point with density of states (6 atoms, 245 k-points, 1,764-point k-mesh for the density of states, spin-polarised): 2.1 min on 16 vCPUs (Intel Xeon)."]}}